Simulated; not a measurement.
{"formula": "LiRhS2", "space_group": "P-3m1", "property": "spin–orbit splittings at the band edges", "method": {"name": "r²SCAN with spin–orbit coupling", "program": "dft", "known_error": "In our tests on 11 semiconductors with no atom heavier than tellurium, r²SCAN's split-off energies were typically 5% under the measured ones (in Carrier and Wei, arXiv:cond-mat/0403409), while its gaps are usually too narrow, and its spin splittings have had only one test against measurement (Sakano et al., arXiv:1205.3005)."}, "notes": ["The bands, and so the gap, were made self-consistent with spin–orbit coupling, with no atom moved.", "The crystal has an inversion, which with time reversal keeps every level twofold, so no band's spins are split.", "Coordinates of k are in the reciprocal axes of the conventional cell."], "structure": {"cell": {"a": 3.562, "c": 5.719}, "sites": [["Li", "1a", 0, 0, 0], ["Rh", "1b", 0, 0, 0.5], ["S", "2d", "1/3", "2/3", 0.286]], "relaxed_in": "r²SCAN", "starting_structure": "a calculated one, made by putting other elements into a structure from the Materials Project or the Crystallography Open Database and relaxing it with the learned potential PET-OMat"}, "values": {"r²SCAN_gap_without_the_coupling_eV": 1.08, "r²SCAN_gap_with_the_coupling_eV": 1.08, "valence_top_at": "near k = (0.17, 0, 0.42)", "conduction_bottom_at": "near k = (0.28, 0.28, 0)", "valence_spin_splitting_meV": 0, "valence_spin_splitting_coefficient_α_eV_Å": 0, "conduction_spin_splitting_meV": 0, "conduction_spin_splitting_coefficient_α_eV_Å": 0}, "ground_state": {"method": "r²SCAN", "program": "dft", "energy_above_hull_meV_per_atom": 0, "magnetic_order": "none"}, "notes_on_the_results": {"notes": ["Without the coupling, neither edge is a threefold level that lies clear of the other bands, so no split-off energy is given.", "The remaining notes are on the crystal's structure and ground state.", "At its size, the gap in r²SCAN is typically 20 to 40% too narrow, by our tests, and can be under half the real one."]}, "run_times": {"this_property": ["r²SCAN+SOC single point with band energies (4 atoms, 196 k-points, with a search for the band edges over many further k-points): 5 s on 4 vCPUs (AMD EPYC)."]}}